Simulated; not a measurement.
{"film": "amorphous In–Zn oxide (In:Zn = 1:2)", "defect": "two H in an oxygen vacancy", "method": "Plane-wave PAW DFT in VASP 6.6.1, with the potentials In_d, Ga_d_GW, Zn, O and H, at 450 eV, in a periodic amorphous cell of about 72 metal atoms, made self-consistent at the one k-point (¼, ¼, ¼). Each run begins with a rough one in PBEsol, which in a charged cell gives a BRMIX warning, as it starts from neutral atoms. Every run is a single point at a structure that r²SCAN relaxed in our DFT code, in a cell that a learned potential had quenched. A defect's structure is a minimum from a search about one site. It needn't be the lowest there, nor its charge the stable one. The cell has one defect for about 100 O, and a uniform background cancels any charge. Its O are matched to the perfect film's by the least movement, which also names any vacant site, and a distance from the defect is from the nearest of that site and its H. r²SCAN and LAK are meta-GGAs, and HSE06 is a screened hybrid. A quadrupole coupling, as NMR sees it, is C_Q = eQV_zz/h, where V_zz is the largest principal value in size of the electric field gradient at the nucleus, with the atoms at rest and no spin. η is that tensor's asymmetry, from 0 to 1, and near 1 the sign of C_Q means little. Q is 2.85783 for ²H, −25.58 for ¹⁷O, 772 for ¹¹⁵In, 107 for ⁷¹Ga and 122 for ⁶⁷Zn, in mb (Pyykkö, Mol. Phys. 116, 1328, 2018), the last good to 8%. The cores are frozen, so their polarisation is left out. The atoms described are any H, any hydroxyl's O, the nearest metal to any H on metal and, where electrons are trapped, the nearby metal or pair of metals whose spheres gain most s electrons in r²SCAN. Beside an H, those must also match the metals that hold the electrons in our DFT code. If that leaves no O or no metal, the most changed one is added, which is that within 4 Å whose 1s level the defect moves most, up or down. In, Ga and Zn count as bonded to O within 2.65, 2.35 and 2.5 Å, and to H within 2.45, 2.2 and 2.25, and H to O within 1.3. Sites with no such form, which can be most of them, give no value. Two sites that lead to one form count once, and a quantity is over those that have it in all its methods.", "film's_making": "The film is modelled by 7 cubic, periodic and stoichiometric cells of 156 atoms, with no surface and no hydrogen of their own. A learned potential cooled each from a melt, at 10 K/ps from 1,900 to 700 K, at no pressure. 1 more of this film's cells was dropped for beginning to crystallise. r²SCAN relaxed the cells to zero pressure, though a cube keeps a shear stress of about 1 GPa, and aged them: it put a vacancy (neutral, and +2) or a proton at each O, or a hydride beside each metal atom, relaxed, undid that and relaxed again, and kept any form that was over 0.04 eV lower with no O–O or metal–metal bond. A wider search can still find lower ones. A sputtered or ALD film isn't made so, and its structure may differ.", "known_errors": "Against PySCF's r²SCAN with all electrons in 11 small molecules, the gradients at In, Ga and Zn were on average 10 to 12% too small with the usual potentials, and 2 to 4% with semicore ones, which free the next s and p shells. With either they were about 4% too small at O, and 3% too large at H. In four cells of amorphous InGaZnO₄, semicore potentials raised In's by 10%, Ga's by 9% and Zn's by 4%. No value here is corrected for that. In five defects' cells with the usual potentials, a cutoff of 600 eV or four k-points moved an element's in r²SCAN by under 1% on average. No larger cell was tried, and no second code has repeated a film.", "lab_check": "Against seven measured couplings of Zn, Ga and O in crystalline oxides and hydroxides, r²SCAN's median miss was 20%, which misses our bar of 15%, LAK's 20% and HSE06's 18%. r²SCAN's were 20 to 26% too small at three Ga, 43% at the one Zn, and up to 17% too large at three O. With semicore potentials, which we tried afterwards, its median miss was 18%. We found none at In or H, or in a film.", "summary_of": "Quadrupole couplings", "density_g/cm³": 6.17, "cells": 7, "the size of ²H's C_Q at a hydroxyl's H at charge +2, in MHz": {"values": 7, "mean": {"r²SCAN": 0.241, "LAK": 0.24, "HSE06": 0.242}, "standard_deviation": {"r²SCAN": 0.043, "LAK": 0.044, "HSE06": 0.044}, "least": {"r²SCAN": 0.187, "LAK": 0.185, "HSE06": 0.187}, "most": {"r²SCAN": 0.296, "LAK": 0.297, "HSE06": 0.298}}, "the size of ²H's C_Q at an H on metal at charge +2, in MHz": {"values": 7, "mean": {"r²SCAN": 0.045, "LAK": 0.047, "HSE06": 0.047}, "standard_deviation": {"r²SCAN": 0.009, "LAK": 0.009, "HSE06": 0.009}, "most": {"r²SCAN": 0.058, "LAK": 0.06, "HSE06": 0.06}}, "the size of ²H's C_Q at an H on metal at charge 0, in MHz": {"values": 16, "how_many_of_those_are_of_a_form_that": {"lies over another that a wider search found at its site": 2, "leaves a lasting rearrangement of the film": 4}, "mean": {"r²SCAN": 0.051, "LAK": 0.052, "HSE06": 0.052}, "standard_deviation": {"r²SCAN": 0.014, "LAK": 0.014, "HSE06": 0.014}, "least": {"r²SCAN": 0.035, "LAK": 0.036, "HSE06": 0.037}, "most": {"r²SCAN": 0.096, "LAK": 0.098, "HSE06": 0.099}, "mean_by_the_atom's_neighbours,_or_for_a_hydroxyl's_H_by_its_O's": {"InZn (8 values)": {"r²SCAN": 0.054, "LAK": 0.056, "HSE06": 0.056}, "InZn2 (3 values)": {"r²SCAN": 0.048, "LAK": 0.05, "HSE06": 0.051}}}, "the size of ¹⁷O's C_Q at a hydroxyl's O at charge +2, in MHz": {"values": 7, "mean": {"r²SCAN": 5.41, "LAK": 5.63, "HSE06": 5.47}, "standard_deviation": {"r²SCAN": 0.84, "LAK": 0.91, "HSE06": 0.79}, "least": {"r²SCAN": 4.32, "LAK": 4.56, "HSE06": 4.37}, "most": {"r²SCAN": 6.52, "LAK": 6.88, "HSE06": 6.48}}, "the size of ¹⁷O's C_Q at the most changed O within 4 Å at charge 0, in MHz": {"values": 8, "how_many_of_those_are_of_a_form_that": {"lies over another that a wider search found at its site": 1, "leaves a lasting rearrangement of the film": 2}, "mean": {"r²SCAN": 3.62, "LAK": 3.42, "HSE06": 3.79}, "standard_deviation": {"r²SCAN": 1.26, "LAK": 1.15, "HSE06": 1.38}, "least": {"r²SCAN": 1.64, "LAK": 1.6, "HSE06": 1.64}, "most": {"r²SCAN": 5.68, "LAK": 5.36, "HSE06": 6.01}, "mean_by_the_atom's_neighbours,_or_for_a_hydroxyl's_H_by_its_O's": {"In2Zn (3 values)": {"r²SCAN": 4.28, "LAK": 4.03, "HSE06": 4.49}, "In2Zn2 (3 values)": {"r²SCAN": 2.81, "LAK": 2.66, "HSE06": 2.95}}}, "the size of ⁶⁷Zn's C_Q at the nearest metal to an H on metal at charge +2, in MHz": {"values": 6, "mean": {"r²SCAN": 19.4, "LAK": 19.7, "HSE06": 20.0}, "standard_deviation": {"r²SCAN": 6.9, "LAK": 7.0, "HSE06": 7.1}, "least": {"r²SCAN": 10.2, "LAK": 10.3, "HSE06": 10.3}, "most": {"r²SCAN": 30.3, "LAK": 30.5, "HSE06": 30.6}}, "the size of ⁶⁷Zn's C_Q at the nearest metal to an H on metal at charge 0, in MHz": {"values": 13, "how_many_of_those_are_of_a_form_that": {"lies over another that a wider search found at its site": 2, "leaves a lasting rearrangement of the film": 3}, "mean": {"r²SCAN": 18.0, "LAK": 18.3, "HSE06": 18.5}, "standard_deviation": {"r²SCAN": 5.5, "LAK": 5.7, "HSE06": 5.6}, "least": {"r²SCAN": 8.2, "LAK": 8.5, "HSE06": 8.3}, "most": {"r²SCAN": 29.1, "LAK": 29.7, "HSE06": 29.5}, "mean_by_the_atom's_neighbours,_or_for_a_hydroxyl's_H_by_its_O's": {"3 O and 1 H (9 values)": {"r²SCAN": 18.7, "LAK": 18.9, "HSE06": 19.1}, "4 O and 1 H (3 values)": {"r²SCAN": 16.6, "LAK": 17.1, "HSE06": 17.3}}}}